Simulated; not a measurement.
{"formula": "VAu2", "space_group": "Immm", "property": "relaxed structure and ground state", "method": {"name": "r²SCAN", "program": "VASP 6.6.1", "in_general": "The crystal is relaxed with density functional theory in VASP, a plane-wave PAW code, using r²SCAN, a meta-GGA functional, with spin. DFT starts from a learned potential's guess (PET-MAD or PET-OMat) where that lies near the starting structure, and from the starting structure too where the guess goes far. A few collinear magnetic orders are tried wherever a moment survives, and the relaxation keeps the starting symmetry unless such an order lowers it. All this is at 0 K, for perfectly ordered crystals, without zero-point energy, spin–orbit coupling, a Hubbard U or long-range dispersion forces. VASP gives the energies, forces and stresses, and our own optimiser moves the atoms and the cell, with the stress corrected for the finite cutoff.", "caveats": ["In our tests r²SCAN made most magnetic metals' net moments too large, a few by over half. A weak moment can be several times too large, and even a large one may not be real.", "It is sometimes given in Amm2, a subgroup of this structure's Cmcm."]}, "notes": ["In our tests r²SCAN made most magnetic metals' net moments too large, a few by over half. A weak moment can be several times too large, and even a large one may not be real."], "values": {"volume_Å3_per_atom": 16.7, "density_g_per_cm3": 14.74, "formation_energy_eV_per_atom": -0.17, "cohesive_energy_eV_per_atom": 3.98, "band_gap_eV": 0.0, "magnetic_order": "antiferromagnetic", "net_spin_moment_μB_per_formula_unit": 0.0, "largest_atomic_spin_moment_μB": 2.22}, "structure": {"cell": {"a": 3.264, "b": 3.578, "c": 8.579}, "sites": [["V", "2a", 0, 0, 0], ["Au", "4i", 0, 0, 0.3369]], "relaxed_in": "r²SCAN", "starting_structure": "a measured one from the Crystallography Open Database", "before_relaxation": {"space_group": "Cmcm", "cell": {"a": 8.482, "b": 4.81, "c": 4.684}, "sites": [["V", "4c", 0, 0.22, 0.25], ["Au", "8g", 0.17, 0.72, 0.25]]}}, "measured": ["Measured at an unlisted temperature, in space group Cmcm: a = 8.482 Å, b = 4.810 Å and c = 4.684 Å (Zeitschrift für Metallkunde 53, 433, 1962; COD 1510476). The relaxed volume is 4.9% larger. The relaxed crystal is more symmetric than the measured one: its cell's shape differs by strains of up to 5.0%, and its atoms are displaced by up to 0.16 Å. The measured crystal has twice as many atoms in its primitive cell."], "notes_on_the_results": {"notes": ["Relaxed VAu₂: space group Immm, 3 atoms in the primitive cell, 16.70 Å³ per atom, 14.74 g/cm³", "The crystal began in space group Cmcm with 6 atoms in the primitive cell, and ended within 0.03 Å of this higher symmetry.", "Neighbours: V has 10 Au (8 at 2.80 and 2 at 2.89 Å) and 2 V at 3.26 Å. Au has 5 V (4 at 2.80 and 1 at 2.89 Å) and 7 Au (1 at 2.80, 4 at 2.84 and 2 at 3.26 Å).", "DFT ends in this structure both from the starting structure and from a learned potential's guess.", "Formation energy: −0.170 eV per atom, from bcc V (space group Im-3m) and fcc Au (space group Fm-3m).", "Cohesive energy: 3.98 eV per atom, from free atoms. The elements' own are V 4.65, Au 3.39.", "Magnetism: antiferromagnetic, with no net moment. Spins are opposed in all of the V–V pairs at 3.26 Å and in none at 3.58 Å. The spins form alternating (1 0 −1) layers, 3.1 Å apart. The moments within atomic spheres, whose radii are about 0.4 of each atom's shortest bond and so grow with it, are V ±2.22 μB.", "This is the lowest state found from ten collinear starts. On the structure relaxed from parallel spins, rougher runs with fewer k-points give the states these energies in meV per V, by the share of V–V pairs that are opposed: this order (half at 3.40 Å, all at 4.81 Å and half at 4.97 Å), −114; half at 3.40 Å, half at 4.81 Å and half at 4.97 Å, −89; half at 3.40 Å, half at 4.81 Å and 3/4 at 4.97 Å, −87; half at 3.40 Å, half at 4.81 Å and 1/4 at 4.97 Å, −85; all at 3.40 Å, none at 4.81 Å and half at 4.97 Å, −41; parallel, 0. With each relaxed and with the full k-points, this state lies 120 meV per V below parallel spins. The list leaves out further states, from −70 up.", "Band gap (r²SCAN): none, so it is a metal. The density of states at the Fermi level, averaged over about 0.1 eV, is 0.42 per eV per atom."]}, "run_times": {"this_calculation": ["VASP, r²SCAN single point, 7 runs (6 atoms, light settings): from 3.6 min (240 k-points) to 6.8 min (240 k-points, spin-polarised) on 4 vCPUs, summing to 33 min.", "VASP, r²SCAN single point, 9 runs (spin-polarised): from 5.4 min (12 atoms, 120 k-points, light settings) to 47 min (24 atoms, 64 k-points, light settings) on 16 vCPUs, summing to 2.1 h.", "The learned potential PET-OMat, finite-difference Hessian to precondition DFT's relaxation, 9 runs: from 7 s (6 atoms) to 11 s (12 atoms) on 4 vCPUs, summing to 74 s.", "VASP, r²SCAN relaxation, 6 runs (spin-polarised): from 3.5 min (6 atoms, 200 k-points, 2 steps) to 30 min (12 atoms, 100 k-points, 4 steps) on 16 vCPUs, summing to 76 min.", "VASP, r²SCAN relaxation, 3 runs (12 atoms, spin-polarised): from 19 min (108 k-points, 3 steps) to 35 min (96 k-points, 5 steps) on 32 vCPUs, summing to 79 min.", "VASP, r²SCAN single point with band energies (6 atoms, 480 k-points, bands at 634 k-points, spin-polarised): 19 min on 32 vCPUs (AMD EPYC).", "Together these used 108 vCPU-hours."]}}